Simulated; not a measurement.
{"formula": "ScMgSn", "space_group": "P4/nmm", "property": "electric field gradients and quadrupole couplings", "method": {"name": "r²SCAN", "program": "dft", "known_error": "In our tests on 74 crystals, none a known magnet or with a U, 83 quadrupole couplings lay typically 10% from the measured ones, but small ones can be far off, and in four salts with nearly degenerate d orbitals Fe's Mössbauer splittings were mostly 1.6 to 3 times too large."}, "notes": ["The gradients are for atoms at rest. Vzz is the tensor's principal value of largest size. A coupling is the size of eQVzz/h, for the isotope's tabulated quadrupole moment Q (Stone, IAEA, INDC(NDS)-0833, 2021).", "Spin–orbit coupling is left out, which can move the gradients at and beside Sn. In our tests it moved some heavy elements' by next to nothing, and Bi's in Bi₂Se₃ by over half.", "The gradients are those of the magnetic state, whose order, uneven filling of the orbitals or slight distortion can give a site a gradient or an asymmetry that the structure's symmetry forbids. Where it makes a site's atoms differ, the largest is given. An NQR line leaves out the hyperfine field of that order, which would split it."], "caution": "Some of these results are doubtful; see the notes after them.", "structure": {"origin_choice": 2, "cell": {"a": 4.239, "c": 7.687}, "sites": [["Sc", "2c", 0.25, 0.25, 0.3498], ["Mg", "2a", 0.75, 0.25, 0], ["Sn", "2c", 0.25, 0.25, 0.7304]], "relaxed_in": "r²SCAN", "starting_structure": "a calculated one from the Alexandria database"}, "values": {"sites": {"Sc": {"Vzz_1e21_V_per_m2": -0.05, "asymmetry": 0.0, "Vzz_axis": "along c (towards a neighbouring Sn)", "isotope": "45Sc", "quadrupole_coupling_size_MHz": 0.281, "highest_NQR_line_MHz": 0.06}, "Mg": {"Vzz_1e21_V_per_m2": -0.54, "asymmetry": 0.0, "isotope": "25Mg", "quadrupole_coupling_size_MHz": 2.6, "highest_NQR_line_MHz": 0.78}, "Sn": {"Vzz_1e21_V_per_m2": 9.4, "asymmetry": 0.0}}}, "ground_state": {"method": "r²SCAN", "program": "dft", "energy_above_hull_meV_per_atom": 80, "magnetic_order": "antiferromagnetic"}, "notes_on_the_results": {"notes": ["At Mg and Sn, a coarser mesh of k-points may change the gradient by up to a quarter, or by 0.04 × 10²¹ V/m² where it is small.", "The remaining notes are on the crystal's structure and ground state.", "The crystal lies 80 meV per atom above another structure of this formula, one from our own calculations in space group I4/mmm.", "Only some starts reach its moments, and DFT often gives such a metal moments that the real one lacks, so this one's may not be real."]}, "run_times": {"this_property": ["r²SCAN single point with electric field gradients, 2 runs (12 atoms, spin-polarised): 28 s (324 k-points) and 41 s (726 k-points) on 16 vCPUs (Intel Xeon)."]}}